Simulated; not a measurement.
{"formula": "KNaSc2Cl8", "space_group": "P2/m", "property": "Bader charges", "method": {"name": "r²SCAN+rVV10, with Bader's analysis of the density", "program": "our DFT code", "known_error": "In our tests on over 100 crystals, our DFT code's and VASP's mean charges of an element differed by 0.01 e in the median, and by about 0.3 e at most, in perchlorates, where our DFT code's match a calculation with all the electrons."}, "notes": ["A Bader charge is not an oxidation state: in a salt it's usually smaller, and in an alloy it also counts how the atoms share the space.", "Our own script averages the atoms' charges, and gives any maximum of the density on a bond between two like atoms of a non-metal or metalloid to those atoms.", "The remaining notes are on the crystal's structure and ground state.", "The gap of a halide in r²SCAN+rVV10 is typically 25 to 35% too narrow, by our tests."], "values": {"mean_charges_e": {"K": 0.85, "Na": 0.89, "Sc": 2.03, "Cl": -0.73}, "mean_basin_volumes_Å3": {"K": 19.6, "Na": 9.7, "Sc": 9.8, "Cl": 32.9}}, "structure": {"cell": {"a": 6.141, "b": 7.68, "c": 6.658, "beta": 92.22}, "sites": [["K", "1a", 0, 0, 0], ["Na", "1b", 0, 0.5, 0], ["Sc", "2l", 0.5, 0.2546, 0.5], ["Cl", "2m", 0.275, 0, 0.6258], ["Cl", "2n", 0.2681, 0.5, 0.6379], ["Cl", "4o", 0.281, 0.2667, 0.1902]], "relaxed_in": "r²SCAN+rVV10", "starting_structure": "a calculated one from the Alexandria database"}, "ground_state": {"method": "r²SCAN+rVV10", "program": "our DFT code", "energy_above_hull_meV_per_atom": 61, "magnetic_order": "none"}, "run_times": {"this_property": ["Our DFT code, r²SCAN+rVV10 single point with Bader charges (12 atoms, 126 k-points): 10 s on 16 vCPUs (AMD EPYC)."]}}